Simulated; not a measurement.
{"formula": "RbNaScF5", "space_group": "C2/c", "property": "refractive index and optical absorption", "method": {"name": "r²SCAN by independent particles, moved to HSE06's gap, without excitons, local fields, phonons or spin–orbit coupling", "program": "dft", "known_error": "In our tests on 54 crystals with direct gaps over 1.2 eV, it missed the refractive index measured below the gap by 3% on average, while Abbe numbers were about a quarter too high, and absorption near the edge was often only half the measured."}, "notes": ["The onsets rest on HSE06's gap, which is too narrow in such halides, and leave out excitons, which lower a real edge and so take back part of that error. In our tests on five, that gap lay from 1.5 eV under the measured edge of absorption to 0.3 above it.", "The remaining notes are on the crystal's structure and ground state.", "The gap of a halide in r²SCAN is typically 25 to 35% too narrow, by our tests."], "values": {"refractive_index_at_long_wavelengths": 1.4, "electronic_permittivity": 1.97, "refractive_index_at_589_nm": 1.41, "refractive_index_at_589_nm_by_polarisation": {"at 5° from c": 1.39, "along b": 1.42, "nearly perpendicular to the bc plane": 1.42}, "birefringence_at_long_wavelengths": 0.022, "birefringence_at_589_nm": 0.024, "abbe_number": 82, "onset_of_direct_absorption_at_1_per_μm_eV": 8.96, "onset_above_band_gap_eV": 0.21, "onset_of_direct_absorption_at_10_per_μm_eV": 9.13, "direct_absorption_at_589_nm_per_μm": 0, "efficiency_of_an_ideal_solar_cell_0.5_μm_thick_by_direct_absorption_percent": 0.0}, "structure": {"cell": {"a": 7.056, "b": 10.36, "c": 7.885, "beta": 108.12}, "sites": [["Rb", "4e", 0, 0.334, 0.25], ["Na", "4e", 0, 0.681, 0.25], ["Sc", "4a", 0, 0, 0], ["F", "4e", 0, 0.0535, 0.25], ["F", "8f", 0.086, 0.1806, 0.5797], ["F", "8f", 0.2128, 0.4464, 0.9369]], "relaxed_in": "r²SCAN", "starting_structure": "a calculated one from the Alexandria database"}, "ground_state": {"method": "r²SCAN", "program": "dft", "energy_above_hull_meV_per_atom": 48, "magnetic_order": "none"}, "notes_on_the_results": {"notes": ["Every transition is moved up by 1.36 eV, which makes the least direct gap 8.77 eV, as in HSE06. The band gap in HSE06 is 8.75 eV, and without phonons nothing is absorbed between the two.", "The transition across r²SCAN's least direct gap, at Γ, is forbidden or nearly so: its Kane energy 2|p|²/m is under 0.01 eV. The first transition at that point whose mean Kane energy is 1 eV or more lies 0.14 eV higher.", "Some polarisation reaches 1 per μm at 8.93 eV, and at 9.06 eV all of them do, a spread of 0.13 eV. The first polarisation lies at 9° from a and the last perpendicular to the ab plane, 79° apart.", "Up to 16 eV, the mean ε₂, smoothed by 0.1 eV, has peaks of 2.7 at 9.6 eV, 2.4 at 12.3 eV and 1.1 at 13.7 eV."]}, "run_times": {"this_property": ["HSE06 single point with band energies (16 atoms, 3×3×3 k-mesh, bands at 5 k-points): 24 s on 16 vCPUs (Intel Xeon).", "r²SCAN single point with independent-particle optics (16 atoms, 63 k-points, 138 bands, k·p interpolation between the k-points): 2.2 min on 4 vCPUs (Intel Xeon).", "r²SCAN single point with independent-particle optics (16 atoms, 63 k-points, 1 k-point for the optics, 51 empty bands): 36 s on 4 vCPUs (Intel Xeon).", "Together these used 17 vCPU-minutes."]}}